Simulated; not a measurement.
{"formula": "RbKSiTe2S", "space_group": "C2/m", "property": "effective masses", "method": {"name": "r²SCAN+rVV10 without spin–orbit coupling or phonons, as the bare bands' conductivity masses, averaged over each edge's carriers at 300 K", "program": "The DFT code and BoltzTraP2 26.3.1", "known_error": "In our tests against HSE06 with spin–orbit coupling, r²SCAN's mean masses were 8% off for the electrons of 12 semiconductors and 13% off for the holes of nine, which were mostly too light."}, "notes": ["A carrier's mass is the harmonic mean over directions.", "The distance to the next band is the least at one k-point, among the states within 0.1 eV of the edge.", "Spin–orbit coupling on its heavy atoms can change the masses markedly.", "Coordinates of k are in the reciprocal axes of the conventional cell.", "The remaining notes are on the crystal's structure and ground state.", "The gap in r²SCAN+rVV10 is typically 20 to 30% too narrow, by our tests."], "values": {"electron_mass_mₑ": 0.88, "electron_masses_by_direction_mₑ": {"at 17° from [101]": 0.72, "along b": 0.76, "at 6° from [10−1]": 1.4}, "electron_density_of_states_mass_mₑ": 0.88, "effective_density_of_conduction_states_at_300_K_per_cm3": 2.1e+19, "conduction_bottom_at": "zone-boundary point k = (1, 0, −0.5)", "distance_to_the_next_conduction_band_eV": 0.63, "hole_mass_mₑ": 1.5, "hole_masses_by_direction_mₑ": {"along b": 1.0, "at 16° from the normal to the ab plane": 1.6, "at 16° from a": 2.6}, "hole_density_of_states_mass_mₑ": 1.7, "effective_density_of_valence_states_at_300_K_per_cm3": 5.6e+19, "valence_top_at": "zone-boundary point k = (1, 0, −0.5)", "distance_to_the_next_valence_band_eV": 0.09}, "structure": {"cell": {"a": 14.475, "b": 7.124, "c": 10.524, "beta": 128.48}, "sites": [["Rb", "4i", 0.222, 0, 0.8336], ["K", "4i", 0.414, 0, 0.6447], ["Si", "4i", 0.1086, 0, 0.1713], ["Te", "4i", 0.1017, 0, 0.3984], ["Te", "4i", 0.3059, 0, 0.2435], ["S", "4g", 0, 0.2292, 0]], "relaxed_in": "r²SCAN+rVV10", "starting_structure": "a calculated one from the Open Quantum Materials Database"}, "ground_state": {"method": "r²SCAN+rVV10", "program": "dft", "energy_above_hull_meV_per_atom": 17, "magnetic_order": "none"}, "run_times": {"this_property": ["r²SCAN+rVV10 single point with band energies, 5 runs (12 atoms, 24 k-points): from 4 s (bands at 44 k-points) to 22 s (bands at 266 k-points) on 16 vCPUs, summing to 56 s.", "BoltzTraP2, band interpolation and Boltzmann transport (12 atoms, 6 bands, 511 irreducible k-points): 7 s on 4 vCPUs (AMD EPYC).", "Together these used 15 vCPU-minutes."]}}